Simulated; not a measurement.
{"formula": "LiTlMgF6", "space_group": "P4_2nm", "property": "effective masses", "method": {"name": "r²SCAN without spin–orbit coupling or phonons, as the bare bands' conductivity masses, averaged over each edge's carriers at 300 K", "program": "The DFT code and BoltzTraP2 26.3.1", "known_error": "In our tests against HSE06 with spin–orbit coupling, r²SCAN's mean masses were 8% off for the electrons of 12 semiconductors and 13% off for the holes of nine, which were mostly too light."}, "notes": ["A carrier's mass is the harmonic mean over directions.", "The distance to the next band is the least at one k-point, among the states within 0.1 eV of the edge.", "Spin–orbit coupling on its heavy atoms can change the masses markedly.", "Values are capped at 50 mₑ. A heavier mass is only rough, and the interpolation's noise can make it far too light.", "The remaining notes are on the crystal's structure and ground state.", "The gap of a halide in r²SCAN is typically 25 to 35% too narrow, by our tests."], "structure": {"cell": {"a": 4.806, "c": 9.547}, "sites": [["Li", "2a", 0, 0, 0], ["Tl", "2a", 0, 0, 0.3331], ["Mg", "2a", 0, 0, 0.6675], ["F", "4c", 0.1827, 0.1827, 0.8296], ["F", "4c", 0.1985, 0.1985, 0.5126], ["F", "4c", 0.207, 0.207, 0.16]], "relaxed_in": "r²SCAN", "starting_structure": "a calculated one from the Alexandria database"}, "values": {"electron_mass_mₑ": 0.76, "electron_masses_by_direction_mₑ": {"in the ab plane": 0.76, "along c": 0.77}, "electron_density_of_states_mass_mₑ": 0.74, "effective_density_of_conduction_states_at_300_K_per_cm3": 1.6e+19, "conduction_bottom_at": "Γ", "distance_to_the_next_conduction_band_eV": 0.74, "hole_mass_mₑ": 2.8, "hole_masses_by_direction_mₑ": {"in the ab plane": 1.9, "along c": "over 50"}, "hole_density_of_states_mass_mₑ": 12, "effective_density_of_valence_states_at_300_K_per_cm3": 1.1e+21, "valence_top_at": "R", "distance_to_the_next_valence_band_eV": 0.0}, "ground_state": {"method": "r²SCAN", "program": "dft", "energy_above_hull_meV_per_atom": 31, "magnetic_order": "none"}, "notes_on_the_results": {"notes": ["Holes, whose edge lies at R: 1.92 mₑ in the ab plane and 71 along c, with a harmonic mean of 2.84. Their density-of-states mass, with all bands and valleys, is 12.3 mₑ. Two bands meet at the edge, to within 5 meV."]}, "run_times": {"this_property": ["r²SCAN single point with band energies, 2 runs (18 atoms, 75 k-points): 9 s (bands at 1 k-point) and 15 s (bands at 32 k-points) on 4 vCPUs (AMD EPYC).", "r²SCAN single point with band energies, 5 runs (18 atoms, 75 k-points): from 7 s (bands at 106 k-points) to 33 s (bands at 320 k-points) on 16 vCPUs, summing to 87 s.", "BoltzTraP2, band interpolation and Boltzmann transport (18 atoms, 8 bands, 533 irreducible k-points): 13 s on 4 vCPUs (Intel Xeon).", "Together these used 26 vCPU-minutes."]}}